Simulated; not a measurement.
{"formula": "FrSiS3", "space_group": "Cc", "property": "electric field gradients and quadrupole couplings", "method": {"name": "r²SCAN+rVV10", "program": "dft", "known_error": "In our tests on 74 crystals, 83 quadrupole couplings of various elements lay typically 10% from the measured ones, and within 25% four times in five, though small ones can be far off."}, "notes": ["The gradients are for atoms at rest. Vzz is the tensor's principal value of largest size. A coupling is the size of eQVzz/h, for the isotope's tabulated quadrupole moment Q (Stone, IAEA, INDC(NDS)-0833, 2021). A site's number counts its element's sites in the structure's order.", "We haven't compared a gradient at Fr1 and Fr2 with measurement, so the known error doesn't cover it.", "The values leave out spin–orbit coupling.", "The remaining notes are on the crystal's structure and ground state.", "Nearly all the compounds of Fr from which the hull is built are copies of like elements' compounds, so a missing competing phase is likelier than usual.", "The gap in r²SCAN+rVV10 is typically 20 to 30% too narrow, by our tests."], "caution": "Some of these results are doubtful; see the notes after them.", "structure": {"cell": {"a": 7.741, "b": 12.517, "c": 12.03, "beta": 91.64}, "sites": [["Fr", "4a", 0, 0.0886, 0], ["Fr", "4a", 0.101, 0.2241, 0.3019], ["Si", "4a", 0.1036, 0.4471, 0.7395], ["Si", "4a", 0.4611, 0.0526, 0.4983], ["S", "4a", 0.1429, 0.294, 0.8225], ["S", "4a", 0.2088, 0.3626, 0.978], ["S", "4a", 0.2815, 0.1472, 0.5678], ["S", "4a", 0.3183, 0.4594, 0.2307], ["S", "4a", 0.3907, -0.0103, 0.3334], ["S", "4a", 0.505, 0.1018, 0.0783]], "relaxed_in": "r²SCAN+rVV10", "starting_structure": "a guess, made by putting other elements into another crystal's structure, with its cell estimated from like compounds, by learned potentials and a fit to DFT's volumes"}, "values": {"sites": {"Fr1": {"Vzz_1e21_V_per_m2": -12.9, "asymmetry": 0.21}, "Fr2": {"Vzz_1e21_V_per_m2": 16.8, "asymmetry": 0.65}, "Si1": {"Vzz_1e21_V_per_m2": -3.7, "asymmetry": 0.3}, "Si2": {"Vzz_1e21_V_per_m2": -4.24, "asymmetry": 0.12}, "S1": {"Vzz_1e21_V_per_m2": 23.4, "asymmetry": 0.84, "Vzz_axis": "towards a neighbouring S", "isotope": "33S", "quadrupole_coupling_size_MHz": 39.3, "highest_NQR_line_MHz": 21.9}, "S2": {"Vzz_1e21_V_per_m2": 24.7, "asymmetry": 0.86, "Vzz_axis": "towards a neighbouring S", "isotope": "33S", "quadrupole_coupling_size_MHz": 41.4, "highest_NQR_line_MHz": 23.1}, "S3": {"Vzz_1e21_V_per_m2": 11.1, "asymmetry": 0.1, "Vzz_axis": "towards a neighbouring Si", "isotope": "33S", "quadrupole_coupling_size_MHz": 18.7, "highest_NQR_line_MHz": 9.35}, "S4": {"Vzz_1e21_V_per_m2": 11.2, "asymmetry": 0.3, "Vzz_axis": "towards a neighbouring Si", "isotope": "33S", "quadrupole_coupling_size_MHz": 18.9, "highest_NQR_line_MHz": 9.56}, "S5": {"Vzz_1e21_V_per_m2": -13.5, "asymmetry": 0.61, "Vzz_axis": "at 87° to its shortest bond (to Si)", "isotope": "33S", "quadrupole_coupling_size_MHz": 22.7, "highest_NQR_line_MHz": 12.0}, "S6": {"Vzz_1e21_V_per_m2": -12.7, "asymmetry": 0.62, "Vzz_axis": "at 88° to its shortest bond (to Si)", "isotope": "33S", "quadrupole_coupling_size_MHz": 21.3, "highest_NQR_line_MHz": 11.3}}}, "ground_state": {"method": "r²SCAN+rVV10", "program": "dft", "energy_above_hull_meV_per_atom": 0, "magnetic_order": "none"}, "notes_on_the_results": {"notes": ["By Löwdin's projections, S1's p orbital along the axis of Vzz holds 1.06 electrons, and the two across it 1.68 each on average; S2's p orbital along the axis of Vzz holds 1.03 electrons, and the two across it 1.68 each on average; S5's p orbital along the axis of Vzz holds 1.83 electrons, and the two across it 1.42 each on average. These counts move charge from anions to cations, so they compare only between sites with like neighbours, and to about 0.03 electron. In our tests such counts followed large changes of a gradient, but not always those of about 10%.", "Where the asymmetry is near 1, Vzz's sign and axis say little.", "The remaining notes are on the crystal's structure and ground state.", "The crystal's relaxation moved far from the starting structure."]}, "run_times": {"this_property": ["r²SCAN+rVV10 single point with electric field gradients (20 atoms, 75 k-points): 20 s on 16 vCPUs (AMD EPYC).", "r²SCAN+rVV10 single point (20 atoms, 75 k-points): 22 s on 16 vCPUs (AMD EPYC).", "Together these used 11 vCPU-minutes."]}}